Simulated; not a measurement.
{"formula": "Cu2AlBS4", "space_group": "I-4", "property": "point defect", "of": {"defect": "Mg on Al's site"}, "method": {"name": "r²SCAN supercell at one k-point, searched from several starting structures in PBEsol, corrected for its size, and set against HSE06's band edges", "program": "VASP 6.6.1, with our DFT code for the band edges and the permittivity, and pydefect 0.10.1 for the correction", "known_error": "Twenty-four acceptors' levels were 0.26 eV from measured ones on average, and mostly too deep; formation energies were 0.5 eV off for Schottky and Frenkel pairs, nearly all in halides, and a like calculation of neutral oxygen vacancies was 0.8 eV off."}, "notes": ["Charges from +1 to −1 were calculated, in a supercell of 48 atoms whose images lie 9.5 Å apart. There, at one mean-value k-point, away from Γ, VASP relaxed nine defect structures with PBEsol, and then, with r²SCAN, the best at each charge that the defect held. A relaxation stops, often at its first step in the second functional, once it is predicted to gain under 4 meV more in the first or 8 meV in the second, and that gain is counted. One that runs out of steps may have up to 50 meV left. The size correction (after Kumagai and Oba) uses a static permittivity of 8.5.", "The remaining notes are on the crystal's structure and ground state.", "r²SCAN puts Cu's and Ag's filled d levels too high, so such a compound's gap is typically 0.6 to 1.1 eV too narrow, and can close."], "caution": "Some of these results are doubtful; see the notes after them.", "structure": {"cell": {"a": 5.122, "c": 9.85}, "sites": [["Cu", "2a", 0, 0, 0], ["Cu", "2c", 0, 0.5, 0.25], ["Al", "2b", 0, 0, 0.5], ["B", "2d", 0, 0.5, 0.75], ["S", "8g", 0.2192, 0.2794, 0.6362]], "relaxed_in": "r²SCAN", "starting_structure": "a calculated one, made by putting other elements into a structure from the Materials Project or the Crystallography Open Database and relaxing it with the learned potential PET-OMat"}, "values": {"host_band_gap_eV": 3.0, "stable_charges": [0, -1], "transition_levels": [{"charges": "0/-1", "above_valence_band_eV": 0.15, "below_conduction_band_eV": 2.85, "kind": "probably a shallow acceptor"}], "formation_energy_with_fermi_level_at_valence_band_top_eV": {"0": 1.27, "-1": 1.43}, "formation_energy_with_fermi_level_in_mid_gap_eV": -0.08, "growth_for_these_energies": {"favours_the_defect": "most", "chemical_potentials_from_elements_at_0_K_eV": {"Mg": -2.64, "Al": -2.46}, "in_equilibrium_with": ["the phases into which the crystal would decompose, in its place", "solid CuAlS₂ from the Materials Project", "solid CuBS₂ from the Materials Project", "solid MgS from the Materials Project", "solid Cu₃BS₄ from Alexandria"]}, "unpaired_electrons": {"0": 1, "-1": 0}}, "ground_state": {"method": "r²SCAN", "program": "our DFT code", "energy_above_hull_meV_per_atom": 12, "magnetic_order": "none"}, "notes_on_the_results": {"notes": ["Aligned by the mean electrostatic potential, HSE06's valence-band top lies 0.76 eV below r²SCAN's, and its conduction-band bottom 0.08 eV above r²SCAN's, whose gap is 2.16 eV with the supercell's settings. Unless it is said below, a deep level stays put while those edges move, so its depth changes by that edge's shift.", "At a charge of 0 the hole has a wide orbital made of the band's own states, so that hole's energy is counted from the valence-band top, and moves with it from r²SCAN to HSE06.", "At a charge of −1, it has 4 S at 2.36 Å, where Al had 4 S at 2.26 Å. At a charge of 0, with one unpaired electron and 46% of the atoms' spin on six Cu, it has 4 S at 2.37 Å, where Al had 4 S at 2.26 Å.", "These energies put the crystal 12 meV per atom above its competing phases of other formulas, which is within the functional's error, so it is taken as level with them, which narrows the chemical potentials' range or fixes them.", "The following capture's numbers are only for information, and aren't settled, since a carrier has a wide orbital, which so small a cell confines. At a charge of 0 the defect can capture an electron from the conduction-band bottom, which frees 2.85 eV. The atoms then move, by 0.4 amu^½ Å in mass-weighted distance, and give 0.07 eV to phonons, so the emission peaks at 2.78 eV. Of that relaxation, 0.05 eV is the correction for the cell's size, mostly for the ions' polarisation beyond it. The motion and its forces are only those within the cell. They relax too little within the cell for the phonons' energy to be told from noise, but by a classical estimate the band is 0.14 eV wide at half its height at 300 K. As it came, that energy is 47 meV, for a Huang–Rhys factor of 1.5, which is only for information. The two states' parabolas cross 28.1 eV up, which is the classical barrier to capture without light. Any error in HSE06's gap passes into these energies.", "With the Fermi level at the valence-band top, the formation energy is 1.53 eV at a charge of +1. By these runs that charge is never stable, and in a larger cell the defect may not keep it.", "With the Fermi level less than 1.58 eV below the conduction-band bottom its energy is below zero, so it would form until it had pushed the Fermi level back.", "The level (0/−1) is probably shallow, since nearly all of its depth is the correction for the cell's size. Only the nearest neighbours are listed, so longer bonds may be left out. HSE06 often makes so wide a gap too narrow, by a few tenths of an eV or, in the widest, by over 2 eV, so levels may lie further from one edge or both than is given, and one just inside the true gap may be missed. The edges' error also passes into the formation energies of charged states, and of those with a shallow or localised carrier."]}, "run_times": {"this_property": ["Our DFT code, r²SCAN single point (8 atoms, 75 k-points): 6 s on 4 vCPUs (AMD EPYC).", "Our DFT code, HSE06 single point with band energies (8 atoms, 75 k-points, bands at 4 k-points): 32 s on 16 vCPUs (AMD EPYC).", "Our DFT code, r²SCAN single point with band energies (8 atoms, 128 k-points, bands at 4 k-points): 6 s on 4 vCPUs (AMD EPYC).", "Our DFT code, r²SCAN DFPT Γ-point phonons, permittivity and Born charges with their ground state (8 atoms, 128 k-points, further k-points of its own for the field's response): 17 s on 16 vCPUs (AMD EPYC).", "pydefect, finite-size charge corrections, 11 runs: 2 to 3 s each on 4 vCPUs (AMD EPYC), summing to 27 s.", "Its runs, timed or not, include those on the perfect crystal, and any on an element, but not those behind its hull of competing phases."]}}